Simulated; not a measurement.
{"reaction": "GaCl(NH2)2 → GaCl(NH2) + NH2", "what": "Loss of NH2 from diamidochlorogallium as a radical, in the gas", "ligands": {"NH2": "amido"}, "about": "Each species is calculated as one uncharged molecule in vacuum, in its lowest form found, whatever its form in a real solid, liquid or vapour. Molecules are chosen to fill series, and some have never been made.", "series": ["Loss of NH2 from MCl(NH2)2 as a radical, in the gas", "Loss of X from GaClX2 as a radical, in the gas", "Loss of NH2 from Ga(NH2)2Z as a radical, in the gas", "Loss of NH2 from Ga(NH2)ₙCl₃₋ₙ as a radical, in the gas"], "method": {"program": "The DFT code, in Gaussian basis sets, with all electrons and scalar relativity (X2C).", "structures": "Shapes, conformers and spins were searched with the learned potential OrbMol-v2. The lowest few of each spin were then relaxed in PBE0-D3(BJ), which also gave the harmonic vibrations. That used x2c-TZVPPall on C and H, and the energies' basis on other atoms.", "energies": "Single points on those structures, each with a search for lower electronic states, in x2c-TZVPPall (quadruple zeta from K on) with added diffuse functions, and with no counterpoise correction. Open shells are unrestricted, and so is a singlet where that lowers it. Each species has the spin that is lowest in ωB97M-V, which is the main method. ωB97M(2) is a double hybrid.", "CCSD(T)": "On restricted Hartree–Fock orbitals, in x2c-TZVPPall, plus MP2's change on going to x2c-QZVPPall with added diffuse functions. Hf to Hg instead have cc-pwCVTZ-PP and cc-pwCVQZ-PP, with core potentials. The valence is correlated, with any shells just under it, and the rest is frozen. It isn't extrapolated to a complete basis.", "thermal_terms": "An ideal gas at 1 bar, of rigid rotors with PBE0-D3(BJ)'s unscaled harmonic vibrations. The entropy of modes under about 100 cm⁻¹ is damped by Grimme's formula. Only one conformer counts, so entropies and free energies of floppy molecules are rough. All the methods share these terms, and the spin–orbit shift.", "charges_and_bond_orders": "Intrinsic charges and spin populations come from the DFT code's own form of intrinsic atomic orbitals, and bond orders are Wiberg–Mayer indices in similar orbitals.", "spin_orbit_coupling": "Only degenerate radicals' first-order lowering is counted, from their PBE0 orbitals, or for a free atom from the DFT code's built-in PBE atom."}, "check_against_measurements": "This reaction counts as unchecked, as the check had too few cases like it. On 36 measured main-group bond enthalpies (nearly all to H, halogens or alkyls, and none of them to Ga or In), ωB97M-V is off by a mean of 10 kJ/mol (3.1%), and passes the marks that were set beforehand.", "check_of_the_search": "Of 139 random reactions that were searched again, with 2.5 times the effort and other random starts, 0 of 263 species and 2 of 32 saddles came out over 4 kJ/mol lower. The largest fall in a barrier was 41 kJ/mol (13%). The reaction enthalpies moved by a mean of 0.1 kJ/mol (0.04%). That leaves out 1 whose repeat hadn't ended.", "products_less_reactants": {"enthalpy_at_298_K_kJ_per_mol": {"ωB97M-V": 368.6, "PBE0-D3(BJ)": 356.7, "r²SCAN-D4": 346.4, "ωB97M(2)": 375.1, "CCSD(T)": 374.5}, "agreement": "The 5 values agree on its sign. They span 29 kJ/mol, or 8% of ωB97M-V's.", "its_parts_kJ_per_mol": {"ωB97M-V electronic energy": 383.1, "spin–orbit shift": 0.0, "PBE0-D3(BJ) zero-point energy": -18.5, "heating to 298 K": 3.9}, "PBE0-D3(BJ)_entropy_at_298_K_J_per_mol_K": 163, "ωB97M-V_Gibbs_energy_at_1_bar_kJ_per_mol": {"298 K": 320, "500 K": 287, "700 K": 255}, "D3(BJ)_dispersion's_part_of_PBE0's_value_kJ_per_mol": 4.1}, "the_broken_bond_in_PBE0-D3(BJ)": {"ligand": "NH2", "distances_Å": {"Ga–N": 1.798}, "bond_order": 0.98, "relaxed_force_constant_N_per_m": 318, "ligand's_intrinsic_charge_e": -0.32, "ligand's_Bader_charge_e": -0.53, "electronic_energy_to_part_the_unrelaxed_fragments_kJ_per_mol": 377, "their_relaxation_afterwards_kJ_per_mol": {"the rest": -2, "the ligand": -5}}, "ceilings_on_the_rate": {"method": "A rough ceiling, as no path was searched: the equilibrium constant, times the rate at which the two products would rejoin if every collision of hard spheres 5 Å across did so, and at most kT/h. A barrier to rejoining, a change of spin or the need to line up makes the real rate lower, perhaps by powers of ten. It's the forward rate alone, in the high-pressure limit, so a small molecule at a reactor's pressure can be far slower, and a surface far faster. The rates aren't checked against measurements, and an error of 10 kJ/mol changes one 8-fold at 300 °C. The methods share their entropies, whose error can be tenfold too, and isn't in the spread.", "200 °C": {"log10_of_the_rate_per_s": {"ωB97M-V": -22.2, "PBE0-D3(BJ)": -20.9, "r²SCAN-D4": -19.7, "ωB97M(2)": -22.9, "CCSD(T)": -22.8}, "spread_across_methods_in_powers_of_ten": 3.2, "in_ωB97M-V": {"set_by": "the products' parting", "ΔH_kJ_per_mol": 368, "log10_of_the_prefactor_of_exp(−ΔH/RT)_per_s": 18.4}}, "300 °C": {"log10_of_the_rate_per_s": {"ωB97M-V": -15.1, "PBE0-D3(BJ)": -14.0, "r²SCAN-D4": -13.1, "ωB97M(2)": -15.7, "CCSD(T)": -15.7}, "spread_across_methods_in_powers_of_ten": 2.6, "in_ωB97M-V": {"set_by": "the products' parting", "ΔH_kJ_per_mol": 367, "log10_of_the_prefactor_of_exp(−ΔH/RT)_per_s": 18.3}}, "400 °C": {"log10_of_the_rate_per_s": {"ωB97M-V": -10.2, "PBE0-D3(BJ)": -9.3, "r²SCAN-D4": -8.5, "ωB97M(2)": -10.7, "CCSD(T)": -10.7}, "spread_across_methods_in_powers_of_ten": 2.2, "in_ωB97M-V": {"set_by": "the products' parting", "ΔH_kJ_per_mol": 365, "log10_of_the_prefactor_of_exp(−ΔH/RT)_per_s": 18.2}}}, "species": [{"species": "GaCl(NH2)2", "name": "diamidochlorogallium", "formula": "H4ClGaN2", "spin": "singlet", "starts_relaxed": {"by the learned potential": 32, "by DFT, until clearly higher": 3}, "in_PBE0-D3(BJ)": {"bonds_to_the_centre": [{"ligand": "Cl", "count": 1, "distances_Å": {"Ga–Cl": 2.136}, "bond_order": 0.94, "relaxed_force_constant_N_per_m": 236, "ligand's_intrinsic_charge_e": -0.35}, {"ligand": "NH2", "count": 2, "distances_Å": {"Ga–N": 1.798}, "bond_order": 0.98, "relaxed_force_constant_N_per_m": 318, "ligand's_intrinsic_charge_e": -0.32}], "angles_degrees": {"Cl–Ga–N": [117], "N–Ga–N": [126]}, "centre's_charge_e": {"intrinsic": 0.99, "Bader": 1.67}, "dipole_moment_D": 2.93, "highest_filled_level_eV": -7.42, "orbital_gap_eV": 6.54, "zero_point_energy_kJ_per_mol": 136.9, "entropy_at_298_K_J_per_mol_K": 346, "strongest_harmonic_infrared_bands_[cm⁻¹,km/mol]": [[289, 250], [411, 54], [759, 69], [820, 81], [3723, 63]], "atoms_Å": "Ga 0.000 0.000 0.000; Cl -1.631 1.005 0.945; N 1.112 1.005 -0.991; H 2.017 0.668 -1.273; H 1.109 2.005 -0.879; N 0.028 -1.793 0.115; H -0.542 -2.255 0.803; H 0.856 -2.325 -0.095"}}, {"species": "GaCl(NH2)", "name": "amidochlorogallium", "formula": "H2ClGaN", "spin": "doublet", "⟨S²⟩_in_ωB97M-V": 0.753, "starts_relaxed": {"by the learned potential": 24, "by DFT, until clearly higher": 3}, "in_PBE0-D3(BJ)": {"bonds_to_the_centre": [{"ligand": "Cl", "count": 1, "distances_Å": {"Ga–Cl": 2.166}, "bond_order": 1.01, "relaxed_force_constant_N_per_m": 203, "ligand's_intrinsic_charge_e": -0.33}, {"ligand": "NH2", "count": 1, "distances_Å": {"Ga–N": 1.829}, "bond_order": 1.07, "relaxed_force_constant_N_per_m": 240, "ligand's_intrinsic_charge_e": -0.3}], "angles_degrees": {"Cl–Ga–N": [116]}, "centre's_charge_e": {"intrinsic": 0.63, "Bader": 1.08}, "centre's_intrinsic_spin_population": 0.74, "dipole_moment_D": 2.65, "highest_filled_level_eV": -6.5, "orbital_gap_eV": 3.14, "zero_point_energy_kJ_per_mol": 68.0, "entropy_at_298_K_J_per_mol_K": 315, "strongest_harmonic_infrared_bands_[cm⁻¹,km/mol]": [[276, 30], [359, 71], [388, 96], [663, 50], [3680, 29]], "atoms_Å": "Ga 0.000 0.000 0.000; Cl -0.867 -1.194 -1.585; N -1.197 0.859 1.084; H -2.106 0.430 1.190; H -0.876 1.236 1.963"}}, {"species": "NH2", "name": "aminyl radical", "formula": "H2N", "smiles": "[NH2]", "spin": "doublet", "⟨S²⟩_in_ωB97M-V": 0.753}], "run_times": ["search over shapes, conformers and spins, with the learned potential OrbMol-v2, 3 runs (3 to 8 atoms): 13 to 60 s each on 4 vCPUs (AMD EPYC).", "PBE0-D3(BJ) relaxations and vibrations, in the DFT code, 3 runs (3 to 8 atoms): 11 to 311 s each on 4 vCPUs (AMD EPYC).", "single points in four functionals, with PBE0's charges and bond orders, in the DFT code, 3 runs (3 to 8 atoms): 13 to 86 s each on 4 vCPUs (AMD EPYC).", "CCSD(T) in a triple-zeta basis, and MP2 in a quadruple-zeta one, in the DFT code, 2 runs (5 to 8 atoms): 28 to 30 s each on 8 vCPUs (AMD EPYC).", "CCSD(T) in a triple-zeta basis, and MP2 in a quadruple-zeta one, in the DFT code (3 atoms): 6 s on 4 vCPUs (AMD EPYC).", "PBE0-D3(BJ) single points of the two unrelaxed fragments, in the DFT code (5 atoms): 6 s on 4 vCPUs (AMD EPYC)."]}